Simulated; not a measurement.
{"material": "amorphous Ca₀.₇Ta₀.₃O₁.₄₅ on GaN", "family": "amorphous insulators on GaN and silicon carbide", "design": {"channel": "GaN", "host": "Ca", "guest": "Ta", "share": 0.3, "nitrogen": 0}, "what": "band alignment of amorphous Ca₀.₇Ta₀.₃O₁.₄₅ on GaN(0001)", "method": "The line-up is the mean of 10 stacks in r²SCAN, and the insulator's edges are the median of 6 vibrating cells in dielectric-dependent PBE0. All were quenched with the learned potential PET-MAD. The channel's edges are HSE06's, with spin–orbit coupling. The code is our DFT code, but for the channel's lattice and spin–orbit shift and the permittivity, which are VASP's. The interfaces are abrupt, with no interlayer. A stack has a gap if r²SCAN gives it over 0.3 eV at its one k-point. The others are averaged in, and the barriers are unsound if they are the majority. The optical permittivity is from r²SCAN in VASP.", "check_against_measurements": {"summary": "Barriers for holes were compared with 18 photoemission values from three groups, mostly of simple oxides on GaN. A change of insulator within one group's values was 0.63 eV off, against 1.03 eV for predicting no change, but among the metal oxides alone it was hardly better than predicting no change. Barriers for electrons failed the same check (1.6 eV off, no better than no change), and oxynitrides, the interface's own dipole and the other properties are unchecked.", "properties": {"barrier for holes": {"bar": "missed, with an error in a change of 0.63 eV, where 0.5 was allowed and predicting no change gives 1.03", "least_change_taken_as_resolved": "0.65 eV"}}, "failed": {"barrier for electrons": "an error in a change of 1.63 eV, against a bar of 0.50 and 1.60 for predicting no change"}}, "known_limit": "Against 12 measured cases on GaN and SiC, ten of this method's conduction edges were within about 0.8 eV, as often high as low. MgO's was about 3 eV too low, and that of an oxide of Al and Ti 1.5 eV too high. So a change in the barrier for electrons between insulators was no better than predicting none.", "caveats": ["By our own rule, a cell is partly crystallised if its cations' strongest Bragg peak is over half a perfect crystal's. Glassy ones have 0.15 to 0.4 of it, and some lie between.", "The hybrid's gaps of these glasses can miss those of real films by about 2 eV either way. Silica's is 9.9 eV against a measured 8.9 (Afanas'ev and Stesmans, 2000), and MgO's barriers on GaN are 2.3 eV for holes and 0.1 for electrons, against a measured 1.2 and 2.8 (Supardan and colleagues, 2019)."], "percent_of_stacks_with_a_gap": 100.0, "channel_gap_ev": 3.154, "values": {"electron_barrier_ev": 1.641, "hole_barrier_ev": 1.137, "insulator_gap_ev": 5.932}, "standard_errors_of_sampling": {"electron_barrier_ev": 0.149, "hole_barrier_ev": 0.134, "insulator_gap_ev": 0.119}, "partly_crystallised_but_counted_with_the_rest": {"stacks": "0 of 10", "cells_of_the_glass": "1 of 6"}, "definitions": "The barrier for holes is the channel's valence edge less the insulator's, and that for electrons is the insulator's conduction edge less the channel's. By our own rule, the glass's valence edge passes over one filled level for every 20 anions, which in oxides usually puts it 0.2 to 0.7 eV under the highest, and with nitrogen can put it further. Its conduction edge passes over up to as many empty levels that are spread over fewer than ten atoms.", "run_times": ["r²SCAN and HSE06 on the channel's crystal in our DFT code (4 atoms): 11 s on 16 vCPUs (Intel Xeon).", "melt, quench and vibrations of the glass with PET-MAD, 6 runs (98 atoms): 1,698 to 3,308 s each on 4 vCPUs (AMD EPYC).", "r²SCAN relaxation of the glass in our DFT code, 6 runs (98 atoms): 259 to 681 s each on 16 vCPUs (Intel Xeon).", "levels of the glass in our DFT code, once with HSE06 and twice with dielectric-dependent PBE0, 6 runs (98 atoms): 343 to 1,263 s each on 16 vCPUs (Intel Xeon).", "melt and quench of the insulator on the channel with PET-MAD, 10 runs (290 atoms): 857 to 1,846 s each on 16 vCPUs (AMD EPYC, Intel Xeon).", "r²SCAN relaxation of the stack in our DFT code, 10 runs (380 atoms): 488 to 1,270 s each on 16 vCPUs (Intel Xeon)."]}